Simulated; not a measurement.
{"material": "Hf0.75Zr0.25O2 with Ga on 6.25% of the cation sites and compensating vacancies on 1.56% of the O sites, stress-free", "wanted": "its permittivity, stiffness and piezoelectric constants", "series": ["Fluorite oxides with 2 Ga on cation sites and 1 anion vacancy, in a cell of 32 formula units, stress-free: the host changes", "Hf0.75Zr0.25O2 with 2 X on cation sites and 1 anion vacancy, in a cell of 32 formula units, stress-free: the element X changes", "Hf0.75Zr0.25O2 with 2n Ga on cation sites and n anion vacancies, in a cell of 32 formula units, stress-free: the number n changes"], "method": "Plane-wave PAW DFT in our DFT code, at 0 K, in a neutral periodic cell of 32 formula units, Hf23Zr7Ga2O63, with a smooth cutoff centred at 570 eV (510 in HSE06). Structures were searched with the learned potential PET-MAD, and relaxed on the forces of r²SCAN+rVV10. The cations are in one fixed quasi-random arrangement. Vacancies and guest anions are on the lowest sites that a search of each stress-free phase found. The search for the tetragonal phase leans against forms in which Hf and Zr lose their eighth bond, so such a form can lie lower. The cell's edges are relaxed and its angles held, but for the monoclinic one. Values in r²SCAN, PBEsol, LDA and HSE06 are each relaxed again in that functional, on its own lattice. Gaps are between the last filled and the first empty level on four k-points that include Γ, after a search for lower electronic states. Optical permittivities and Born charges are by perturbation theory, on k-points that our DFT code refines. The ions' harmonic response, the stiffness and the Berry phases are by finite differences on the k-point (¼, ¼, ¼), and in HSE06 on those four points.", "definitions": "Permittivities are relative and at fixed strain, stiffnesses are at fixed field, and piezoelectric constants are the proper ones. All are those of one domain, with no part from moving walls, hopping defects or a change of phase. Axes 1, 2 and 3 are x, y and z, which lie along or near each cell's a, b and c. In the polar phase a is the long axis, and c points along the polarisation as counted from the fluorite structure. The tetragonal phase has a cell like the fluorite's, and its fourfold axis is that of its largest shift, which is usually a. d33f is along c, with the plane across it clamped. A mean is a third of the trace. The effective polar frequency is that at which one vibration with all the Born charges' strength would give the ions' part of the permittivity. The shifts are means along axis 3, for a field or a strain along it, and linearity is tested only there. Coordinations are Hoppe's effective ones.", "known_errors": ["Mean errors of r²SCAN+rVV10 against measurements at room temperature, with marks that were set beforehand: monoclinic and polar fluorites' static permittivity, 17% on 4 values (mark 25%); bulk yttria-stabilised zirconia's static permittivity, 21% on 4 values (mark 20%) and 44% on 1 change with doping, which misses; doped tetragonal and cubic films' static permittivity, 41% on 6 values (mark 25%), which misses; yttria-stabilised zirconia's optical permittivity, 9% on 1 value (mark 10%).", "For HfO2 and its alloys alone, the sizes were off by these amounts: static permittivity −31 to +145% (8 values).", "For ZrO2 and its alloys alone, the sizes were off by these amounts: static permittivity −11 to +27% (6 values); optical permittivity +9% (1 value).", "Laboratories differ by up to about half on these permittivities. Stiffnesses, piezoelectric constants, strained films and uncompensated vacancies weren't checked against measurements.", "Against denser k-meshes, in one or two doped cells, the semilocal permittivities, stiffnesses and e33 moved by 0.2% at most, and the shears' e by under 2%, but the one k-point splits tetragonal HfO2's two equal principal values by up to 6%.", "In 16 polar cells VASP, along our DFT code's patterns of shifts, differed on average by 2.9% in the ions' part of ε33, 3.7% in e33 and 0.6% in C33.", "In 3 doped hafnias, the standard deviation between two or three quasi-random arrangements was 0 to 2% in the monoclinic phase's mean static permittivity, 1 to 5% in the polar one's, 18 to 39% in the tetragonal one's and 7 to 43% in e33.", "In 5 doped zirconias, the standard deviation between two or three quasi-random arrangements was 0 to 1% in the monoclinic phase's mean static permittivity, 1 to 10% in the polar one's, 2 to 7% in the tetragonal one's and 3 to 32% in e33."], "doubts": ["Some of these results are doubtful; see the notes after them."], "phases": {"polar orthorhombic (Pca2₁)": {"mean_static_permittivity": {"r²SCAN+rVV10": 23.1, "r²SCAN": 23.8, "PBEsol": 24.4, "LDA": 23.2, "HSE06": 23.0}, "static_permittivity_11_22_33": {"r²SCAN+rVV10": [19.5, 23.8, 25.9], "r²SCAN": [19.9, 24.9, 26.5], "PBEsol": [20.8, 25.6, 26.8], "LDA": [19.8, 24.2, 25.6], "HSE06": [19.2, 23.9, 25.7]}, "mean_optical_permittivity": {"r²SCAN+rVV10": 4.75, "r²SCAN": 4.72, "PBEsol": 5.16, "LDA": 5.18, "HSE06": 4.42}, "e33_C_per_m2": {"r²SCAN+rVV10": -1.31, "r²SCAN": -1.23, "PBEsol": -1.24, "LDA": -1.3, "HSE06": -1.21}, "e31_C_per_m2": {"r²SCAN+rVV10": -1.74, "r²SCAN": -2.08, "PBEsol": -1.65, "LDA": -1.12, "HSE06": -2.06}, "e32_C_per_m2": {"r²SCAN+rVV10": -1.59, "r²SCAN": -1.59, "PBEsol": -1.51, "LDA": -1.42, "HSE06": -1.51}, "e15_C_per_m2": {"r²SCAN+rVV10": -0.3, "r²SCAN": -0.37, "PBEsol": -0.3, "LDA": -0.19, "HSE06": -0.38}, "e24_C_per_m2": {"r²SCAN+rVV10": 0.78, "r²SCAN": 0.78, "PBEsol": 0.82, "LDA": 0.88, "HSE06": 0.7}, "d33_pm_per_V": {"r²SCAN+rVV10": -1.6, "r²SCAN": -1.1, "PBEsol": -1.5, "LDA": -2.0, "HSE06": -1.2}, "d31_pm_per_V": {"r²SCAN+rVV10": -3.8, "r²SCAN": -5.6, "PBEsol": -3.7, "LDA": -1.4, "HSE06": -5.8}, "d32_pm_per_V": {"r²SCAN+rVV10": -2.3, "r²SCAN": -2.1, "PBEsol": -2.3, "LDA": -2.4, "HSE06": -1.9}, "d15_pm_per_V": {"r²SCAN+rVV10": -4.2, "r²SCAN": -5.9, "PBEsol": -4.5, "LDA": -2.5, "HSE06": -6.1}, "d24_pm_per_V": {"r²SCAN+rVV10": 9.8, "r²SCAN": 9.9, "PBEsol": 11.1, "LDA": 11.4, "HSE06": 8.6}, "d33f_pm_per_V": {"r²SCAN+rVV10": -3.34, "r²SCAN": -3.15, "PBEsol": -3.3, "LDA": -3.29, "HSE06": -3.07}, "C11_C22_C33_GPa": {"r²SCAN+rVV10": [347, 394, 401], "r²SCAN": [321, 389, 399], "PBEsol": [336, 376, 384], "LDA": [375, 399, 402], "HSE06": [315, 396, 405]}, "C23_C13_C12_GPa": {"r²SCAN+rVV10": [133, 105, 135], "r²SCAN": [130, 95, 122], "PBEsol": [129, 106, 132], "LDA": [139, 123, 153], "HSE06": [130, 91, 119]}, "C44_C55_C66_GPa": {"r²SCAN+rVV10": [80, 72, 112], "r²SCAN": [79, 65, 105], "PBEsol": [74, 68, 106], "LDA": [78, 76, 115], "HSE06": [81, 63, 105]}, "Hill_bulk_and_shear_moduli_GPa": {"r²SCAN+rVV10": [209, 101], "r²SCAN": [198, 97], "PBEsol": [202, 95], "LDA": [223, 101], "HSE06": [197, 97]}, "gap_eV": {"r²SCAN+rVV10": 4.07, "r²SCAN": 4.11, "PBEsol": 3.63, "LDA": 3.62, "HSE06": 5.26}, "lattice_constants_A": {"r²SCAN+rVV10": [5.236, 5.015, 5.05], "r²SCAN": [5.257, 5.027, 5.064], "PBEsol": [5.231, 5.014, 5.047], "LDA": [5.181, 4.975, 5.004], "HSE06": [5.252, 5.027, 5.062]}, "what_explains_them_in_r²SCAN+rVV10": {"volume_per_cation_site_A3": 33.15, "density_g_per_cm3": 9.221, "by_element": {"Ga": {"coordination": 5.0, "bond_A": 1.966, "bader_charge_e": 2.01, "mean_born_charge_e": 3.49, "shift_against_O_pm_per_MV_per_cm": 0.95, "shift_against_O_pm_per_percent_of_strain": -1.55}, "Hf": {"coordination": 6.6, "bond_A": 2.126, "bader_charge_e": 2.73, "mean_born_charge_e": 5.19, "shift_against_O_pm_per_MV_per_cm": 0.89, "shift_against_O_pm_per_percent_of_strain": -0.92}, "Zr": {"coordination": 6.6, "bond_A": 2.134, "bader_charge_e": 2.68, "mean_born_charge_e": 5.27, "shift_against_O_pm_per_MV_per_cm": 0.87, "shift_against_O_pm_per_percent_of_strain": -1.0}, "O": {"coordination": 3.3, "bond_A": 2.118, "bader_charge_e": -1.36, "mean_born_charge_e": -2.59}}, "largest_shear_stress_that_the_held_shape_leaves_GPa": 0.5, "anions'_mean_polar_shift_A": 0.251, "vacancies'_and_guest_anions'_sites": [{"what": "anion vacancy", "bonded_sites": ["Ga", "Hf", "Zr"], "nearest_dopant_A": 2.1}], "effective_polar_frequency_per_cm": 295, "ions'_part_of_the_permittivity_33": {"linear": 21.2, "between fields of ±1 MV/cm": 21.3}, "with_the_ions_clamped": {"e33_C_per_m2": 0.58, "C33_GPa": 449}, "ions'_part_of_e33_C_per_m2": {"linear": -1.89, "between strains of ±0.5%": -1.89}}}, "tetragonal (P4₂/nmc)": {"mean_static_permittivity": {"r²SCAN+rVV10": 48.1, "r²SCAN": 29.8, "PBEsol": 31.2, "LDA": 31.1, "HSE06": 28.2}, "static_permittivity's_principal_values": {"r²SCAN+rVV10": [31.3, 48.1, 64.9], "r²SCAN": [19.5, 30.8, 39.1], "PBEsol": [20.5, 31.4, 41.6], "LDA": [20.1, 30.1, 43.0], "HSE06": [19.1, 29.0, 36.3]}, "mean_optical_permittivity": {"r²SCAN+rVV10": 4.76, "r²SCAN": 4.71, "PBEsol": 5.14, "LDA": 5.16, "HSE06": 4.41}, "gap_eV": {"r²SCAN+rVV10": 4.65, "r²SCAN": 4.62, "PBEsol": 4.0, "LDA": 3.97, "HSE06": 5.79}, "lattice_constants_A": {"r²SCAN+rVV10": [5.169, 5.054, 5.065], "r²SCAN": [5.194, 5.066, 5.076], "PBEsol": [5.161, 5.051, 5.063], "LDA": [5.118, 5.016, 5.032], "HSE06": [5.193, 5.071, 5.086]}, "share_of_Hf_and_Zr_with_eight_bonds_of_those_that_vacancies_allow": {"r²SCAN+rVV10": 0.69, "r²SCAN": 0.34, "PBEsol": 0.42, "LDA": 0.42, "HSE06": 0.34}, "no_value": {"r²SCAN+rVV10": "It's unstable against some strain, so nothing that rests on its stiffness is given."}, "what_explains_them_in_r²SCAN+rVV10": {"volume_per_cation_site_A3": 33.08, "density_g_per_cm3": 9.24, "by_element": {"Ga": {"coordination": 4.2, "bond_A": 1.89, "bader_charge_e": 1.97, "mean_born_charge_e": 3.17, "shift_against_O_pm_per_MV_per_cm": -2.51}, "Hf": {"coordination": 6.5, "bond_A": 2.129, "bader_charge_e": 2.73, "mean_born_charge_e": 5.23, "shift_against_O_pm_per_MV_per_cm": 2.27}, "Zr": {"coordination": 6.6, "bond_A": 2.147, "bader_charge_e": 2.7, "mean_born_charge_e": 5.34, "shift_against_O_pm_per_MV_per_cm": 0.47}, "O": {"coordination": 3.2, "bond_A": 2.115, "bader_charge_e": -1.36, "mean_born_charge_e": -2.6}}, "largest_shear_stress_that_the_held_shape_leaves_GPa": 1.3, "anions'_mean_tetragonal_shift_along_a_b_c_A": [0.28, 0.01, 0.07], "vacancies'_and_guest_anions'_sites": [{"what": "anion vacancy", "bonded_sites": ["Ga", "Hf", "Hf", "Hf"], "nearest_dopant_A": 2.1}], "effective_polar_frequency_per_cm": 192, "ions'_part_of_the_permittivity_33": {"linear": 47.9, "between fields of ±1 MV/cm": 38.5}}}, "monoclinic (P2₁/c)": {"mean_static_permittivity": {"r²SCAN+rVV10": 17.8, "r²SCAN": 18.0, "PBEsol": 18.7, "LDA": 17.9, "HSE06": 17.4}, "static_permittivity's_principal_values": {"r²SCAN+rVV10": [15.0, 18.4, 19.9], "r²SCAN": [15.3, 18.6, 20.3], "PBEsol": [15.7, 19.3, 21.0], "LDA": [15.0, 18.6, 20.1], "HSE06": [15.0, 17.9, 19.4]}, "mean_optical_permittivity": {"r²SCAN+rVV10": 4.59, "r²SCAN": 4.56, "PBEsol": 4.97, "LDA": 5.0, "HSE06": 4.27}, "Hill_bulk_and_shear_moduli_GPa": {"r²SCAN+rVV10": [189, 93]}, "gap_eV": {"r²SCAN+rVV10": 4.25, "r²SCAN": 4.31, "PBEsol": 3.71, "LDA": 3.7, "HSE06": 5.47}, "lattice_constants_A": {"r²SCAN+rVV10": [5.284, 5.105, 5.156], "r²SCAN": [5.312, 5.125, 5.157], "PBEsol": [5.283, 5.105, 5.154], "LDA": [5.228, 5.058, 5.119], "HSE06": [5.312, 5.132, 5.151]}, "what_explains_them_in_r²SCAN+rVV10": {"angles_deg": [90.0, 90.0, 99.2], "volume_per_cation_site_A3": 34.31, "density_g_per_cm3": 8.909, "by_element": {"Ga": {"coordination": 5.2, "bond_A": 1.989, "bader_charge_e": 2.0, "mean_born_charge_e": 3.48, "shift_against_O_pm_per_MV_per_cm": 0.73}, "Hf": {"coordination": 6.6, "bond_A": 2.122, "bader_charge_e": 2.72, "mean_born_charge_e": 5.12, "shift_against_O_pm_per_MV_per_cm": 0.51}, "Zr": {"coordination": 6.5, "bond_A": 2.125, "bader_charge_e": 2.68, "mean_born_charge_e": 5.19, "shift_against_O_pm_per_MV_per_cm": 0.52}, "O": {"coordination": 3.4, "bond_A": 2.117, "bader_charge_e": -1.35, "mean_born_charge_e": -2.56}}, "largest_shear_stress_that_the_held_shape_leaves_GPa": 0.7, "vacancies'_and_guest_anions'_sites": [{"what": "anion vacancy", "bonded_sites": ["Ga", "Hf", "Zr"], "nearest_dopant_A": 2.1}], "effective_polar_frequency_per_cm": 343, "ions'_part_of_the_permittivity_33": {"linear": 13.7, "between fields of ±1 MV/cm": 13.7}}}}, "changes": {"from": "Hf0.75Zr0.25O2, stress-free", "the polar phase's mean static permittivity": {"r²SCAN+rVV10": 1.2, "r²SCAN": 1.2, "PBEsol": 1.2, "LDA": 1.3, "HSE06": 1.3, "methods_agree_on_the_sign": "yes"}, "the polar phase's e33, in C/m²": {"r²SCAN+rVV10": 0.15, "r²SCAN": 0.09, "PBEsol": 0.15, "LDA": 0.24, "HSE06": 0.11, "methods_agree_on_the_sign": "yes"}, "the polar phase's d33 with its plane clamped, in pm/V": {"r²SCAN+rVV10": 0.3, "r²SCAN": 0.13, "PBEsol": 0.31, "LDA": 0.6, "HSE06": 0.14, "methods_agree_on_the_sign": "yes"}, "the tetragonal phase's mean static permittivity": {"r²SCAN+rVV10": -20.8, "r²SCAN": -66.5, "PBEsol": -41.7, "LDA": -19.5, "HSE06": -42.9, "methods_agree_on_the_sign": "yes"}, "the monoclinic phase's mean static permittivity": {"r²SCAN+rVV10": -0.1, "r²SCAN": -0.2, "PBEsol": -0.1, "LDA": -0.1, "HSE06": -0.1, "methods_agree_on_the_sign": "too close to tell"}}, "r²SCAN+rVV10_structure_of_the_polar_phase": {"cell_A": [[10.473, 0.0, 0.0], [0.0, 10.03, 0.0], [0.0, 0.0, 10.1]], "fractional_positions": {"Ga": "0.0011 0.9948 0.9927; 0.7749 0.5049 0.7337", "Hf": "0.9856 0.9919 0.4996; 0.0172 0.7636 0.2430; 0.9866 0.4928 0.4980; 0.0070 0.2562 0.7515; 0.7609 0.9846 0.2598; 0.7341 0.7522 0.9896; 0.7337 0.7562 0.5020; 0.7677 0.4914 0.2528; 0.7374 0.2640 0.5083; 0.4879 0.9902 0.0017; 0.5151 0.7523 0.7496; 0.5177 0.7538 0.2496; 0.4770 0.4909 0.0043; 0.4855 0.4903 0.5033; 0.5106 0.2585 0.7498; 0.5217 0.2576 0.2545; 0.2651 0.9904 0.7538; 0.2693 0.9905 0.2512; 0.2366 0.7580 0.0017; 0.2328 0.7581 0.5001; 0.2655 0.4880 0.2534; 0.2290 0.2535 0.0004; 0.2341 0.2579 0.5031", "Zr": "0.0135 0.7604 0.7532; 0.9791 0.4933 0.9959; 0.0165 0.2547 0.2508; 0.7655 0.9902 0.7534; 0.7265 0.2744 0.9854; 0.4846 0.9920 0.5035; 0.2601 0.4923 0.7503", "O": "0.8631 0.8515 0.8695; 0.8845 0.8576 0.6206; 0.8645 0.8504 0.3705; 0.8939 0.9021 0.1174; 0.9318 0.5930 0.8185; 0.8187 0.5904 0.5664; 0.9362 0.5905 0.3166; 0.8175 0.5960 0.0787; 0.8498 0.3724 0.8619; 0.8885 0.3564 0.6194; 0.8671 0.3560 0.3729; 0.8787 0.3449 0.1170; 0.9168 0.1044 0.8589; 0.8229 0.0959 0.5825; 0.9278 0.0903 0.3235; 0.6134 0.8879 0.8748; 0.6342 0.8937 0.6258; 0.6174 0.8923 0.3751; 0.6445 0.8864 0.1245; 0.6817 0.6482 0.8168; 0.5653 0.6616 0.5681; 0.6827 0.6565 0.3233; 0.5647 0.6583 0.0686; 0.5949 0.3803 0.8869; 0.6393 0.3999 0.6377; 0.6186 0.3926 0.3811; 0.6311 0.3977 0.1291; 0.6749 0.1549 0.8227; 0.5689 0.1633 0.5721; 0.6869 0.1573 0.3290; 0.5959 0.1430 0.0841; 0.3658 0.8550 0.8767; 0.3828 0.8540 0.6270; 0.3669 0.8536 0.3754; 0.3930 0.8565 0.1253; 0.4295 0.5889 0.8232; 0.3175 0.5897 0.5688; 0.4340 0.5863 0.3199; 0.3119 0.5881 0.0752; 0.3535 0.3560 0.8759; 0.3835 0.3563 0.6257; 0.3687 0.3524 0.3777; 0.3847 0.3492 0.1270; 0.4305 0.0914 0.8272; 0.3193 0.0919 0.5763; 0.4363 0.0896 0.3219; 0.3238 0.0914 0.0727; 0.1142 0.8990 0.8819; 0.1348 0.8956 0.6267; 0.1149 0.8939 0.3761; 0.1487 0.8843 0.1315; 0.1820 0.6617 0.8233; 0.0690 0.6589 0.5720; 0.1811 0.6588 0.3198; 0.0611 0.6640 0.0655; 0.1052 0.3880 0.8749; 0.1327 0.3917 0.6254; 0.1190 0.3927 0.3760; 0.1328 0.3910 0.1248; 0.1761 0.1563 0.8218; 0.0674 0.1561 0.5761; 0.1831 0.1559 0.3266; 0.0662 0.1471 0.0774"}}, "notes_on_the_results": {"doubts": ["In every method the tetragonal cell has distorted with the cell's own period, and only 34 to 69% of the Hf and Zr that could have eight bonds keep them. That can halve its permittivity.", "In r²SCAN+rVV10 the tetragonal cell would deform if it were wholly free, so its permittivity is only that of a held cell. The other methods weren't tested for that.", "The methods disagree widely on the tetragonal phase's mean static permittivity: from 28.2 to 48.1.", "The tetragonal phase's atoms moved further after its cell was relaxed, which leaves a stress of 1.2 GPa in r²SCAN and 1.3 GPa in PBEsol."]}, "run_times": ["one phase's search with PET-MAD, and its r²SCAN+rVV10 relaxations in our DFT code, 6 runs (95 atoms): 460 to 1,776 s each on 8 vCPUs (AMD EPYC, Intel Xeon).", "r²SCAN+rVV10 relaxations and responses to fields and strains, for 3 phases, in our DFT code (95 atoms): 3,443 s on 16 vCPUs (AMD EPYC 9R45).", "the phases relaxed again in r²SCAN, in our DFT code, with steps from PET-MAD (95 atoms): 186 s on 8 vCPUs (Intel Xeon).", "r²SCAN relaxations and responses to fields and strains, for 3 phases, in our DFT code (95 atoms): 3,906 s on 16 vCPUs (Intel Xeon).", "the phases relaxed again in PBEsol, in our DFT code, with steps from PET-MAD (95 atoms): 144 s on 8 vCPUs (Intel Xeon).", "PBEsol relaxations and responses to fields and strains, for 3 phases, in our DFT code (95 atoms): 3,056 s on 16 vCPUs (Intel Xeon Platinum 8375C).", "the phases relaxed again in LDA, in our DFT code, with steps from PET-MAD (95 atoms): 294 s on 8 vCPUs (AMD EPYC).", "LDA relaxations and responses to fields and strains, for 3 phases, in our DFT code (95 atoms): 2,209 s on 16 vCPUs (Intel Xeon).", "HSE06 relaxations and responses to fields and strains, for 3 phases, in our DFT code (95 atoms): 21,078 s on 16 vCPUs (Intel Xeon)."]}